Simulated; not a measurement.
{"subject": "A step of wet etching: the Si–O bond of Si((CH₂)₃NH₂)(OH)₂–OSiH₃, attacked in water by H₃PO₄, with 3 further water molecules", "context": "The cluster is a free molecule that stands for one site of a low-k film or a silane's monolayer, with no lattice to hold it. The etchant is met in hot phosphoric acid. Clusters and etchants are crossed systematically, so this needn't be a workable etch, and one step's rate isn't a film's etch rate.", "cluster_smiles": "NCCC[Si:1](O)(O)[O:2][SiH3]", "etchant_smiles": "[OH:3]P(O)(O)=O", "numbered_atoms": "1 is the centre, 2 leaves it, and 3 or an atom like it attacks. Protons on N, O, S and halogens are free to move, so the names are of the starting forms.", "total_charge": 0, "method": {"search": "A learned potential (OrbMol-v2), with a correction for the solvent that we fitted to DFT, searched at random for the complexes, intermediates and saddles, with protons passing directly or by way of the other molecules. It kept only paths on which the named etchant breaks the named bond, though a water may bind the centre too, and which leave the cluster's other bonds whole. So an attack by another of the molecules, on another bond or on a capping group may be faster. Most of that search ran on a quicker network that we taught to copy the potential, which then refined the lowest. All structures are closed shells, so no path by way of radicals, or of the solid's own electrons and holes, was searched.", "structures_and_vibrations": "B3LYP-D4 in PySCF, in a C-PCM continuum of water with SMD's radii (but at least 2 Å for metals), then converged the lowest candidates, followed each saddle downhill to both its ends by relaxations in short steps, and gave the vibrations, by differences of its forces. Its basis is def2-SVP on H to F, and def2-TZVP on heavier atoms without the main groups' f functions, with diffuse functions on N, chalcogens and halogens. Every structure, vibration and energy here is from DFT or beyond. ", "energies": "Final energies are single points by PySCF, in the def2-TZVPD basis with density fitting, in SMD's continuum of water at 25 °C, with SMD18's radii for Br and I and at least 2 Å for each metal. Elements past Kr have def2's scalar-relativistic core potentials, and there is no other relativity, no spin–orbit coupling and no counterpoise correction. The second continuum is C-PCM, with 1.2 times the van der Waals radii (1.32 Å for H, and at least 2.4 Å for metals) and no surface tensions. The values in a vacuum are on the same structures. There most ions with two or more negative charges don't bind their last electrons, which only the basis holds in. CCSD(T) is a composite estimate of its basis limit in a vacuum, with ωB97M-V's solvation energy added: Hartree–Fock in quadruple zeta, MP2's correlation extrapolated from triple and quadruple zeta (both by PySCF), and Psi4's DLPNO-CCSD(T) less its local MP2 in triple zeta, with its normal cut-offs, but for a tight one on pairs and looser ones on triples. The bases are jun-cc-pV(n+d)Z for H, B to F and Al to Cl, cc-pwCVnZ for the d block, and aug-cc-pwCVnZ less its highest diffuse shell for the heavier p block, with core potentials from Cu on. The d block's outer cores and the heavier p block's d shells are correlated, and other cores are frozen. On 14 small reactions of ours, the local approximation was 0.014 eV (0.6% of their mean size) from canonical CCSD(T) on average, and at most 0.04 eV (3%), and bound every complex a little too weakly.", "charges_and_bond_orders": "Charges, Wiberg's bond orders (both in intrinsic atomic orbitals) and frontier levels are ωB97M-V's in SMD. Atoms are numbered by their lines in that point's own structure, and angles are in degrees.", "free_energies": "A free energy adds to each method's energy the zero-point and thermal terms of a rigid rotor and harmonic oscillator, with Grimme's free-rotor entropy for soft modes, at 1 mol/L. Each state is the lowest arrangement that was found for it, with no symmetry number or entropy of conformers, so values are for one bond. Changes of conformer and of hydrogen bonds, the moves of protons away from an intermediate's centre or within the reactants' and products' complexes, and a metal's uptake of water are all taken to be fast.", "barriers_and_rates": "The barrier is the largest rise in free energy along the path, from the separate reactants, their complex, or any intermediate that is reached before that rise's top. B3LYP-D4, with estimated thermal terms, judges which minima off the path are so reached. But where such a minimum seemed deep enough to raise the barrier, and its way in lay within about 30 kJ/mol of that top, ωB97M-V at 25 °C settles it for all methods. Every method's barrier is along the path that is lowest by ωB97M-V, which needn't be its own lowest. Rates are Eyring's, with no tunnelling or recrossing. The continuum is that of pure water at 25 °C at every temperature, which is a rough stand-in for a hot or concentrated bath, and its own entropy is counted in the energy. Bringing molecules together costs a gas's entropy here, so a barrier from the separate reactants probably grows too fast with temperature, by roughly 15 kJ/mol in 100 K, and these rates give no reliable activation energy."}, "known_errors": "These calculations missed their check against measurements, in every method. On 31 measured rates of molecules in water, ωB97M-V's barriers are 13 kJ/mol (17%) off on average, which is over a hundredfold in rate. It orders 49 of 53 clearly different pairs of molecules' rates rightly, but its differences are about as far off as the measured ones are large. Against 19 etch rates of Si, Ge and their compounds, each taken as one site's barrier, it's 27 kJ/mol (30%) off, and orders only 16 of 21 clear pairs rightly, so it doesn't predict selectivities. Its 22 activation energies are 30 kJ/mol (51%) too low on average. No molecule tested an oxidation, fluoride's attack on Si, or any bond of Si or Ge but Si–O, and nothing tested HfO₂, ZrO₂, a low-k film or any III–V compound but AlN. For Si–O bonds, ωB97M-V's barriers are 13 kJ/mol (19%) too high on average for four methylsiloxanes with H₃O⁺ and OH⁻, but 30 (30%) too low against six etch rates of silica. In our own tests, three new searches in place of the one, with an earlier and less thorough way of following them up, moved 102 barriers by 4 kJ/mol (6%) on average, 13 of them by over 10, and by at most 26. Converging and vibrating the structures again in a triple-zeta basis on every atom moved 21 smaller cases' barriers by 1.2 kJ/mol (1.4%) on average, and by at most 4. The forces leave out the grid's response. Adding it, on a finer grid, moved 34 structures' free energies by 0.3 kJ/mol on average (0.4% of a typical barrier), and by at most 3.", "separate_reactants": {"about": "The zero of every level is the cluster alone at 1 mol/L, and the etchant together with its waters at 1 mol/L, each in the continuum.", "cluster": {"centre": "Si5", "centre's_charge": 1.84, "centre's_neighbours": [{"atoms": "Si5–O8", "group": "O(Si), which leaves", "length_ang": 1.643, "bond_order": 0.7, "charge": -1.02, "hydrogen_bonds_accepted": 0}, {"atoms": "Si5–C4", "group": "CH₂(C)", "length_ang": 1.858, "bond_order": 0.76, "charge": -0.76, "angle_from_the_leaving_atom": 109}, {"atoms": "Si5–O6", "group": "OH", "length_ang": 1.652, "bond_order": 0.75, "charge": -0.91, "hydrogen_bonds_accepted": 0, "angle_from_the_leaving_atom": 103}, {"atoms": "Si5–O7", "group": "OH", "length_ang": 1.636, "bond_order": 0.78, "charge": -0.97, "hydrogen_bonds_accepted": 0, "angle_from_the_leaving_atom": 111}], "highest_filled_eV": -9.745, "lowest_empty_eV": 0.86}, "etchant_with_its_waters": {"molecules": "H₃PO₄ + 3 H₂O", "highest_filled_eV": -11.023, "imaginary_modes_counted_as_real_per_cm": ["14i"]}}, "mechanism": "associative: the centre takes a new group, and the bond breaks afterwards", "lowest_path_found": [{"point": "the reactants' complex", "molecules": "Si₂C₃H₁₄NO₃⁺ + H₂PO₄⁻ + 3 H₂O", "free_energy_at_25_C_kJ_per_mol": {"ωB97M-V": -22.3, "PBE0-D3(BJ)": -27.5, "r²SCAN-D4": -30.0, "LC-ωPBE-D3(BJ)": -20.7, "ωB97M-V in C-PCM": -22.8}, "energy_without_thermal_terms_by_ωB97M-V_kJ_per_mol": -104.8, "centre": "Si5", "centre's_charge": 1.82, "centre's_neighbours": [{"atoms": "Si5–O8", "group": "O(Si), which leaves", "length_ang": 1.635, "bond_order": 0.73, "charge": -1.01, "hydrogen_bonds_accepted": 0}, {"atoms": "Si5–C4", "group": "CH₂(C)", "length_ang": 1.855, "bond_order": 0.78, "charge": -0.75, "angle_from_the_leaving_atom": 109}, {"atoms": "Si5–O6", "group": "OH", "length_ang": 1.651, "bond_order": 0.73, "charge": -0.91, "hydrogen_bonds_accepted": 1, "angle_from_the_leaving_atom": 108}, {"atoms": "Si5–O7", "group": "OH", "length_ang": 1.642, "bond_order": 0.76, "charge": -0.91, "hydrogen_bonds_accepted": 1, "angle_from_the_leaving_atom": 106}]}, {"point": "saddle 1", "what": "Between the two ends of its descents, Si5–O10 forms.", "unstable_mode_per_cm": "79i", "that_mode_mostly_changes": ["Si5–O10"], "free_energy_at_25_C_kJ_per_mol": {"ωB97M-V": 9.2, "PBE0-D3(BJ)": 13.5, "r²SCAN-D4": 10.9, "LC-ωPBE-D3(BJ)": 9.2, "ωB97M-V in C-PCM": 7.5}, "energy_without_thermal_terms_by_ωB97M-V_kJ_per_mol": -65.9, "note": "By ωB97M-V, with the thermal terms, it lies under a neighbouring minimum, and so is no barrier from that side.", "centre": "Si5", "centre's_charge": 1.77, "centre's_neighbours": [{"atoms": "Si5–O8", "group": "O(Si), which leaves", "length_ang": 1.716, "bond_order": 0.61, "charge": -1.03, "hydrogen_bonds_accepted": 0}, {"atoms": "Si5–C4", "group": "CH₂(C)", "length_ang": 1.874, "bond_order": 0.77, "charge": -0.72, "angle_from_the_leaving_atom": 100}, {"atoms": "Si5–O6", "group": "OH", "length_ang": 1.684, "bond_order": 0.69, "charge": -0.86, "hydrogen_bonds_accepted": 1, "angle_from_the_leaving_atom": 93}, {"atoms": "Si5–O7", "group": "OH", "length_ang": 1.68, "bond_order": 0.7, "charge": -0.86, "hydrogen_bonds_accepted": 1, "angle_from_the_leaving_atom": 96}, {"atoms": "Si5–O10", "group": "O(P)", "length_ang": 2.119, "bond_order": 0.3, "charge": -1.01, "hydrogen_bonds_accepted": 1, "angle_from_the_leaving_atom": 175}]}, {"point": "intermediate 1", "what": "an adduct", "molecules": "Si₂C₃H₁₆PNO₇ + 3 H₂O", "free_energy_at_25_C_kJ_per_mol": {"ωB97M-V": 11.7, "PBE0-D3(BJ)": 12.4, "r²SCAN-D4": 10.5, "LC-ωPBE-D3(BJ)": 10.9, "ωB97M-V in C-PCM": 5.7}, "energy_without_thermal_terms_by_ωB97M-V_kJ_per_mol": -72.3, "centre": "Si5", "centre's_charge": 1.76, "centre's_neighbours": [{"atoms": "Si5–O8", "group": "O(Si), which leaves", "length_ang": 1.75, "bond_order": 0.57, "charge": -1.04, "hydrogen_bonds_accepted": 0}, {"atoms": "Si5–C4", "group": "CH₂(C)", "length_ang": 1.887, "bond_order": 0.76, "charge": -0.72, "angle_from_the_leaving_atom": 97}, {"atoms": "Si5–O6", "group": "OH", "length_ang": 1.706, "bond_order": 0.64, "charge": -0.85, "hydrogen_bonds_accepted": 2, "angle_from_the_leaving_atom": 92}, {"atoms": "Si5–O7", "group": "OH", "length_ang": 1.701, "bond_order": 0.68, "charge": -0.86, "hydrogen_bonds_accepted": 1, "angle_from_the_leaving_atom": 91}, {"atoms": "Si5–O10", "group": "O(P)", "length_ang": 1.871, "bond_order": 0.43, "charge": -0.99, "hydrogen_bonds_accepted": 0, "angle_from_the_leaving_atom": 173}]}, {"point": "saddle 2", "what": "Between the two ends of its descents, Si5–O8 breaks and H32 moves from O12 to O8.", "unstable_mode_per_cm": "772i", "that_mode_mostly_changes": ["O8–H32", "O12–H32"], "free_energy_at_25_C_kJ_per_mol": {"ωB97M-V": 32.1, "PBE0-D3(BJ)": 29.7, "r²SCAN-D4": 24.1, "LC-ωPBE-D3(BJ)": 27.2, "ωB97M-V in C-PCM": 29.1}, "energy_without_thermal_terms_by_ωB97M-V_kJ_per_mol": -46.2, "centre": "Si5", "centre's_charge": 1.76, "centre's_neighbours": [{"atoms": "Si5–O8", "group": "O(Si), which leaves", "length_ang": 1.937, "bond_order": 0.39, "charge": -0.93, "hydrogen_bonds_accepted": 1}, {"atoms": "Si5–C4", "group": "CH₂(C)", "length_ang": 1.882, "bond_order": 0.76, "charge": -0.72, "angle_from_the_leaving_atom": 90}, {"atoms": "Si5–O6", "group": "OH", "length_ang": 1.773, "bond_order": 0.56, "charge": -0.88, "hydrogen_bonds_accepted": 2, "angle_from_the_leaving_atom": 170}, {"atoms": "Si5–O7", "group": "OH", "length_ang": 1.669, "bond_order": 0.74, "charge": -0.89, "hydrogen_bonds_accepted": 0, "angle_from_the_leaving_atom": 86}, {"atoms": "Si5–O10", "group": "O(P)", "length_ang": 1.695, "bond_order": 0.62, "charge": -0.98, "hydrogen_bonds_accepted": 0, "angle_from_the_leaving_atom": 86}], "other_changing_bonds": [{"atoms": "O8–H32", "length_ang": 1.218, "bond_order": 0.4}, {"atoms": "O12–H32", "length_ang": 1.199, "bond_order": 0.43}]}, {"point": "the products' complex", "molecules": "SiC₃H₁₂PNO₆ + SiH₄O + 3 H₂O", "free_energy_at_25_C_kJ_per_mol": {"ωB97M-V": -23.7, "PBE0-D3(BJ)": -30.2, "r²SCAN-D4": -30.1, "LC-ωPBE-D3(BJ)": -26.6, "ωB97M-V in C-PCM": -23.2}, "energy_without_thermal_terms_by_ωB97M-V_kJ_per_mol": -103.2, "centre": "Si5", "centre's_charge": 1.8, "centre's_neighbours": [{"atoms": "Si5–O8", "group": "OH(Si), which leaves", "length_ang": 4.405, "bond_order": 0, "charge": -0.92, "hydrogen_bonds_accepted": 1}, {"atoms": "Si5–C4", "group": "CH₂(C)", "length_ang": 1.845, "bond_order": 0.82, "charge": -0.73}, {"atoms": "Si5–O6", "group": "OH", "length_ang": 1.64, "bond_order": 0.78, "charge": -0.9, "hydrogen_bonds_accepted": 1}, {"atoms": "Si5–O7", "group": "OH", "length_ang": 1.642, "bond_order": 0.76, "charge": -0.91, "hydrogen_bonds_accepted": 1}, {"atoms": "Si5–O10", "group": "O(P)", "length_ang": 1.663, "bond_order": 0.67, "charge": -0.99, "hydrogen_bonds_accepted": 0}]}], "barrier": {"at_25_C_kJ_per_mol": {"ωB97M-V": 54.4, "PBE0-D3(BJ)": 57.2, "r²SCAN-D4": 54.1, "LC-ωPBE-D3(BJ)": 47.9, "ωB97M-V in C-PCM": 51.8}, "range_over_the_methods_kJ_per_mol": 9.3, "that_range_as_percent_of_ωB97M-V's_barrier": 17, "by_ωB97M-V_it_runs": "from the reactants' complex to saddle 2", "its_parts_by_ωB97M-V_kJ_per_mol": {"energy_in_a_vacuum": 69.4, "the_continuum": -10.8, "zero_point_energy": -9.8, "thermal_enthalpy": -2.3, "minus_T_times_entropy": 7.9}, "the_same_rise_by_the_structures'_B3LYP-D4_kJ_per_mol": 65.2}, "rates": [{"celsius": 25, "barrier_by_ωB97M-V_kJ_per_mol": 54.4, "log10_of_the_rate_per_second_with_1_mol_per_L_of_etchant": {"ωB97M-V": 3.3, "PBE0-D3(BJ)": 2.8, "r²SCAN-D4": 3.3, "LC-ωPBE-D3(BJ)": 4.4, "ωB97M-V in C-PCM": 3.7}, "log10_of_the_dilute_rate_constant_from_the_separate_reactants_by_ωB97M-V_L_per_mol_s": 7.2}, {"celsius": 80, "barrier_by_ωB97M-V_kJ_per_mol": 55.5, "log10_of_the_rate_per_second_with_1_mol_per_L_of_etchant": {"ωB97M-V": 4.7, "PBE0-D3(BJ)": 4.2, "r²SCAN-D4": 4.7, "LC-ωPBE-D3(BJ)": 5.6, "ωB97M-V in C-PCM": 5.0}}, {"celsius": 160, "barrier_by_ωB97M-V_kJ_per_mol": 63.4, "log10_of_the_rate_per_second_with_1_mol_per_L_of_etchant": {"ωB97M-V": 5.3, "PBE0-D3(BJ)": 5.6, "r²SCAN-D4": 6.1, "LC-ωPBE-D3(BJ)": 5.9, "ωB97M-V in C-PCM": 5.7}}], "net_reaction": {"about": "That bond's reaction with the neutral reagent, between separate molecules in the continuum with no explicit water, each at 1 mol/L but for water, which is pure. The form of NCCC[Si](O)(O)OP(=O)(O)O that is used has NH₃(C) and O(P) in place of the named form's NH₂(C) and OH(P), since none was found that is clearly lower by ωB97M-V. Against eight measured equilibria, ωB97M-V's net reactions are 28 kJ/mol (109%) too favourable for the four in which HF replaces a borate's OH, and 6 (47%) off on average for the rest.", "smiles": "NCCC[Si](O)(O)O[SiH3] + O=P(O)(O)O >> NCCC[Si](O)(O)OP(=O)(O)O + O[SiH3]", "free_energy_at_25_C_kJ_per_mol": {"ωB97M-V": -47.0, "PBE0-D3(BJ)": -45.8, "r²SCAN-D4": -44.9, "LC-ωPBE-D3(BJ)": -50.6, "CCSD(T)": -46.0, "ωB97M-V in C-PCM": -33.9}, "energy_without_thermal_terms_by_ωB97M-V_kJ_per_mol": -62.2}, "other_saddles_or_held_points": {"about": "These are the structures' own B3LYP-D4 energies, with no thermal terms, above the reactants' complex. None is on the paths above.", "list": [{"between": ["the reactants' complex", "an adduct"], "is_a_saddle": true, "energy_kJ_per_mol": 80.4, "changing_bonds_ang": ["Si–O 1.86", "O–H 1.20", "O–H 1.47", "O–H 1.04", "O–H 1.21"]}, {"between": ["the products' complex", "a side reaction's product"], "is_a_saddle": true, "energy_kJ_per_mol": 82.0, "changing_bonds_ang": ["Si–O 2.23", "O–H 1.48", "O–H 1.04"]}, {"between": ["the reactants' complex", "the products' complex"], "is_a_saddle": true, "energy_kJ_per_mol": 100.0, "changing_bonds_ang": ["Si–O 2.25", "O–H 1.54", "O–H 1.03", "O–H 1.08", "O–H 1.39"]}]}, "starts_in_the_search": 11364, "series": ["Si(OH)₂R–OSiH₃, in which what changes is the group R on the centre", "Si((CH₂)₃NH₂)(OH)₂–OSiH₃ with each etchant"], "structures_ang": {"the separate cluster": ["N -1.645 1.222 -0.541", "C -1.725 1.026 0.921", "C -0.429 0.479 1.525", "C -0.115 -1.003 1.228", "Si 0.409 -1.446 -0.498", "O 0.758 -3.052 -0.661", "O -0.729 -1.025 -1.596", "O 1.846 -0.723 -0.836", "Si 2.618 0.637 -1.335", "H -0.970 1.961 -0.756", "H -2.544 1.548 -0.900", "H -2.550 0.322 1.120", "H -1.980 1.973 1.430", "H 0.413 1.124 1.210", "H -0.506 0.608 2.617", "H -0.988 -1.626 1.496", "H 0.703 -1.336 1.892", "H 0.031 -3.684 -0.559", "H -1.173 -0.143 -1.300", "H 3.622 0.272 -2.364", "H 3.306 1.265 -0.182", "H 1.648 1.602 -1.910"], "the reactants' complex": ["N -0.671 0.439 -2.638", "C -0.993 1.895 -2.599", "C -0.869 2.510 -1.209", "C -1.919 2.051 -0.172", "Si -1.575 0.508 0.799", "O -1.502 -0.793 -0.216", "O -0.207 0.612 1.700", "O -2.803 0.269 1.852", "Si -3.558 -0.772 2.879", "O 1.777 -0.284 -1.595", "P 2.010 -1.719 -1.194", "O 0.839 -2.228 -0.223", "O 1.727 -2.572 -2.525", "O 3.342 -2.054 -0.589", "O 2.102 1.321 0.613", "O 3.689 -0.718 1.750", "O 1.185 -1.749 2.310", "H -0.770 0.066 -3.588", "H -1.284 -0.112 -2.011", "H -0.299 2.388 -3.294", "H -2.014 2.012 -2.989", "H -0.976 3.596 -1.363", "H 0.156 2.363 -0.832", "H -2.908 1.951 -0.655", "H -2.041 2.845 0.585", "H -0.696 -1.362 -0.220", "H 0.648 0.937 1.283", "H -2.799 -0.867 4.150", "H -3.656 -2.118 2.265", "H -4.915 -0.245 3.151", "H 0.308 0.228 -2.307", "H 1.029 -2.112 0.772", "H 1.861 -3.529 -2.420", "H 2.012 0.840 -0.245", "H 2.746 0.772 1.110", "H 4.568 -0.790 2.151", "H 3.717 -1.234 0.903", "H 0.631 -0.937 2.287", "H 2.109 -1.409 2.321"], "saddle 1": ["N 1.642 0.367 -1.869", "C 1.987 1.200 -0.684", "C 0.957 2.298 -0.444", "C -0.504 1.819 -0.347", "Si -0.910 0.657 1.066", "O 0.290 -0.139 1.940", "O -2.451 -0.013 1.078", "O -1.199 1.804 2.309", "Si -1.510 3.372 2.621", "O -0.507 -0.892 -0.323", "P -0.080 -2.354 -0.256", "O 0.746 -2.540 1.095", "O -1.335 -3.313 -0.141", "O 0.722 -2.843 -1.427", "O 3.220 -1.972 -1.962", "O -2.988 -2.587 1.737", "O 0.205 -1.773 -3.912", "H 2.348 -0.393 -2.008", "H 1.578 0.924 -2.730", "H 2.056 0.511 0.167", "H 2.983 1.628 -0.862", "H 1.253 2.817 0.482", "H 1.041 3.043 -1.254", "H -0.828 1.375 -1.301", "H -1.142 2.710 -0.216", "H 0.431 0.241 2.821", "H -3.051 0.499 1.643", "H -1.689 3.544 4.085", "H -0.395 4.248 2.174", "H -2.752 3.824 1.937", "H 0.343 -2.180 -3.024", "H 0.702 -1.680 1.610", "H -1.972 -3.093 0.614", "H 0.736 -0.104 -1.711", "H 3.798 -2.055 -1.189", "H -2.648 -2.768 2.626", "H -2.823 -1.622 1.584", "H -0.625 -2.156 -4.231", "H 2.368 -2.403 -1.699"], "intermediate 1": ["N -0.540 1.209 -1.839", "C 0.792 1.861 -1.643", "C 1.380 1.671 -0.247", "C 1.983 0.285 0.041", "Si 0.899 -1.255 0.156", "O -0.202 -1.532 -1.117", "O 0.794 -2.195 1.570", "O 2.049 -2.380 -0.532", "Si 3.603 -2.572 -0.959", "O -0.462 -0.220 0.916", "P -1.558 -0.242 1.979", "O -1.451 -1.647 2.718", "O -2.966 -0.244 1.246", "O -1.542 0.894 2.946", "O -1.427 3.405 1.927", "O -2.876 -1.841 -0.804", "O -2.638 2.287 -0.290", "H -0.507 0.183 -1.676", "H -1.276 1.614 -1.209", "H 0.641 2.930 -1.851", "H 1.465 1.455 -2.412", "H 0.629 1.944 0.508", "H 2.182 2.423 -0.164", "H 2.502 0.335 1.017", "H 2.780 0.101 -0.699", "H 0.176 -2.107 -1.799", "H 1.344 -2.991 1.537", "H 3.851 -4.004 -1.269", "H 3.949 -1.773 -2.167", "H 4.533 -2.165 0.131", "H -1.896 -1.801 -0.953", "H -0.594 -2.086 2.428", "H -2.986 1.484 0.140", "H -2.004 3.977 2.455", "H -1.458 2.520 2.374", "H -3.067 -2.766 -0.584", "H -3.008 -0.898 0.469", "H -2.230 2.789 0.457", "H -0.864 1.351 -2.802"], "saddle 2": ["N 1.874 0.998 -1.104", "C 1.910 2.329 -0.425", "C 0.962 2.429 0.765", "C -0.545 2.348 0.434", "Si -1.246 0.633 0.104", "O -0.922 0.598 -1.638", "O -2.899 0.439 -0.019", "O -1.508 0.364 2.004", "Si -2.855 0.668 2.917", "O -0.214 -0.709 0.188", "P 0.724 -1.483 1.179", "O 0.405 -0.957 2.591", "O 0.253 -2.983 1.117", "O 2.149 -1.312 0.743", "O 0.040 -1.732 -2.807", "O 2.646 -2.116 -1.856", "O -0.608 -3.783 -1.176", "H 0.930 0.806 -1.504", "H 2.101 0.226 -0.446", "H 2.948 2.491 -0.103", "H 1.663 3.080 -1.189", "H 1.244 1.680 1.523", "H 1.177 3.408 1.222", "H -0.752 2.990 -0.440", "H -1.103 2.783 1.277", "H -1.305 1.322 -2.154", "H -3.237 0.442 -0.926", "H -3.903 -0.363 2.729", "H -2.428 0.655 4.339", "H -3.407 2.002 2.584", "H -0.458 -3.028 -1.813", "H -0.574 -0.279 2.449", "H -0.072 -3.311 0.203", "H 2.553 0.959 -1.872", "H 0.983 -1.776 -2.525", "H 2.529 -1.944 -0.892", "H 2.831 -3.065 -1.924", "H -1.569 -3.907 -1.142", "H -0.316 -0.901 -2.411"], "the products' complex": ["N 1.355 -2.375 0.391", "C 2.621 -1.903 -0.254", "C 2.478 -0.571 -0.983", "C 2.318 0.687 -0.105", "Si 0.720 0.904 0.792", "O 0.519 2.468 1.241", "O 0.664 -0.137 2.060", "O -0.718 -2.559 -1.520", "Si -0.408 -2.784 -3.130", "O -0.503 0.488 -0.255", "P -2.096 0.518 -0.369", "O -2.547 -0.766 -1.001", "O -2.371 1.695 -1.402", "O -2.681 0.850 0.984", "O -0.905 3.839 -0.850", "O -1.754 -0.610 3.068", "O -1.774 2.864 2.545", "H 1.056 -1.742 1.158", "H 1.487 -3.307 0.801", "H 3.383 -1.847 0.536", "H 2.916 -2.687 -0.964", "H 3.397 -0.464 -1.581", "H 1.652 -0.639 -1.710", "H 2.431 1.577 -0.748", "H 3.139 0.742 0.632", "H -0.268 2.686 1.820", "H -0.209 -0.322 2.514", "H -1.537 -3.472 -3.805", "H -0.166 -1.488 -3.813", "H 0.808 -3.627 -3.210", "H -1.427 -1.879 -1.289", "H -2.233 2.199 1.970", "H -1.879 2.546 -1.191", "H -0.316 3.506 -0.139", "H -1.400 4.568 -0.444", "H -1.939 -0.126 3.887", "H -2.224 -0.105 2.355", "H -2.161 3.720 2.309", "H 0.571 -2.446 -0.301"]}, "run_times": ["search by a learned potential (OrbMol-v2) plus a model of solvation (39 atoms): 1,070 s on 32 vCPUs (AMD EPYC).", "convergence of saddles, with the descents to their ends, by B3LYP-D4 in C-PCM water, in PySCF, 5 runs (39 atoms): 1,223 to 3,093 s each on 16 vCPUs (AMD EPYC, Intel Xeon).", "relaxation of the lowest candidates by B3LYP-D4 in C-PCM water, in PySCF, 3 runs (39 atoms): 960 to 1,428 s each on 16 vCPUs (AMD EPYC).", "vibrations by B3LYP-D4 in C-PCM water, in PySCF, 10 runs (39 atoms): 996 to 1,354 s each on 32 vCPUs (AMD EPYC).", "def2-TZVPD single points in PySCF, in four functionals in SMD water, and in ωB97M-V also in C-PCM and a vacuum, 7 runs (39 atoms): 849 to 1,566 s each on 16 vCPUs (AMD EPYC, Intel Xeon).", "search by a learned potential (OrbMol-v2) plus a model of solvation, 3 runs (17 to 24 atoms): 347 to 465 s each on 16 vCPUs (AMD EPYC, Intel Xeon).", "relaxation of the lowest candidates by B3LYP-D4 in C-PCM water, in PySCF, 2 runs (22 to 24 atoms): 221 to 545 s each on 8 vCPUs (AMD EPYC).", "vibrations by B3LYP-D4 in C-PCM water, in PySCF, 3 runs (17 to 24 atoms): 212 to 629 s each on 16 vCPUs (AMD EPYC).", "relaxation of the lowest candidates by B3LYP-D4 in C-PCM water, in PySCF, 3 runs (6 to 17 atoms): 17 to 276 s each on 4 vCPUs (AMD EPYC).", "search by a learned potential (OrbMol-v2) plus a model of solvation, 2 runs (6 to 8 atoms): 18 to 161 s each on 4 vCPUs (AMD EPYC).", "vibrations by B3LYP-D4 in C-PCM water, in PySCF, 2 runs (6 to 8 atoms): 21 to 79 s each on 4 vCPUs (AMD EPYC).", "def2-TZVPD single points in PySCF, in four functionals in SMD water, and in ωB97M-V also in C-PCM and a vacuum, 5 runs (6 to 24 atoms): 39 to 856 s each on 4 vCPUs (AMD EPYC, Intel Xeon)."]}